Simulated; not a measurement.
{"formula": "NbC", "space_group": "Fm-3m", "property": "the optical frequencies, with the atoms that move in each", "method": {"name": "lattice dynamics at Γ, starting from the crystal as relaxed in revPBE+D3", "program": "our DFT code", "run_in": "revPBE+D3", "as_run": ["Our DFT code calculated the vibrations at Γ by perturbation theory in revPBE+D3, for the relaxed crystal."], "in_general": "The harmonic frequencies at the zone centre of the primitive cell are calculated in the ground state's own method and magnetic order, for a metal or an insulator. They leave out the longitudinal shift, anharmonicity and the rest of the zone, so they can't show that a crystal is stable. Against 15 or more crystals' measurements, r²SCAN's and HSE06's highest frequency was typically 2 or 3% off, more if soft. Our DFT code gives the force constants, or VASP the forces on displaced atoms, from which our own scripts take them. The scripts impose the crystal's symmetry and the acoustic sum rule, and find the modes."}, "notes": ["Our DFT code calculated the vibrations at Γ by perturbation theory in revPBE+D3, for the relaxed crystal."], "structure": {"cell": {"a": 4.43}, "sites": [["Nb", "4a", 0, 0, 0], ["C", "4b", 0.5, 0.5, 0.5]], "relaxed_in": "revPBE+D3", "starting_structure": "a measured one from the Crystallography Open Database"}, "values": {"lowest_optical_vibration_at_Γ_in_cm⁻¹": 556, "highest_vibration_at_Γ_without_the_longitudinal_shift_in_cm⁻¹": 556}, "notes_on_the_results": {"notes": ["Optical vibrations at Γ in cm⁻¹: 556 (×3). Its kinetic energy is 89% C and 11% Nb.", "Each element's frequency in cm⁻¹, if one of its atoms moved in every primitive cell, all in step, with the other atoms held, as a root mean square over sites and directions: Nb 188 and C 524. That leaves out the forces between an atom and its own copies, the nearest 3.1 Å away, so an atom that moved alone could be far faster. The root mean square of all the frequencies at Γ, with the three acoustic ones as zero, is 393 cm⁻¹."]}, "run_times": {"this_calculation": ["Our DFT code, revPBE+D3 DFPT Γ-point phonons with their ground state (2 atoms, 21×21×21 k-mesh): 39 s on 4 vCPUs (Intel Xeon)."]}}